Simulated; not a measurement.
{"formula": "Mg2ZrRh", "space_group": "I4/mmm", "property": "orbital make-up of the electronic states", "method": {"name": "r²SCAN, with Löwdin's projections of the states", "program": "our DFT code", "known_error": "In our tests on 61 crystals, our DFT code and VASP agreed within 0.05 eV on a centre and 1 point on a share nine times in ten, but another choice of orbitals often changes a share by 10 to 60% of itself, and typically moves a centre by 0.1 eV, or by 0.3 for an early metal's d and 0.7 for a metal's p."}, "notes": ["Our DFT code projects the states on free atoms' orbitals, made orthogonal by Löwdin's method, and our own script averages over energy, so counts and shares are approximate.", "A shell's centre is the mean energy of the middle 80% of its filled states, over all its element's atoms, and its marks are the means around their 10% and 90% points. Its count includes its share of the bonds, so a formally empty shell has one too.", "Energies are from the Fermi level, and states are counted down to −12 eV, or −17 for Zr 4d. A shell may have gaps between its marks, so its centre is a mean and needn't be a level. Weight in a distant band can pull a mark far out, and the centre too.", "Densities of states are of both spins, and are converged to about 5%, except beside narrow peaks and in dips. Those at the Fermi level are averaged over about 0.1 eV, so beside a steep edge they take in its tail.", "The rest of the states lies in shells that aren't named, such as most elements' outer s, or in no orbital, as between the atoms. Most metals' empty p shells aren't projected on, so their neighbours' counts and shares take in part of that weight."], "values": {"filled_shells": {"Zr 4d": {"electrons_per_atom": 3.3, "centre_eV": -2.1, "lower_mark_eV": -4.2, "upper_mark_eV": -0.3}, "Rh 4d": {"electrons_per_atom": 8.4, "centre_eV": -2.98, "lower_mark_eV": -4.3, "upper_mark_eV": -1.6}}, "states_at_the_fermi_level_per_eV_per_atom": 0.47, "mean_states_per_eV_per_atom_in_ranges_from_the_fermi_level": {"−1.5 to 0 eV": 0.53, "−0.3 to 0 eV": 0.62, "0 to 0.3 eV": 0.33, "0 to 1.5 eV": 0.67}, "shares_at_the_fermi_level_percent": {"Zr 4d": 52, "Rh 4d": 16, "the rest": 32}, "states_at_the_fermi_level_per_eV_per_atom_of_its_element": {"Zr 4d": 0.98, "Rh 4d": 0.3}}, "structure": {"cell": {"a": 4.331, "c": 16.602}, "sites": [["Mg", "4c", 0, 0.5, 0], ["Mg", "4e", 0, 0, 0.1443], ["Zr", "4e", 0, 0, 0.3508], ["Rh", "4d", 0, 0.5, 0.25]], "relaxed_in": "r²SCAN", "starting_structure": "a calculated one from the Alexandria database"}, "ground_state": {"method": "r²SCAN", "program": "our DFT code", "energy_above_hull_meV_per_atom": 59, "magnetic_order": "none"}, "notes_on_the_results": {"notes": ["Within 1.5 eV of the Fermi level the density of states, per eV and atom and averaged over about 0.1 eV, is highest (0.99) at +0.70 eV. Within 1.5 eV of the Fermi level it is lowest (0.29) at +0.20 eV."]}, "run_times": {"this_property": ["Our DFT code, r²SCAN single point with density of states (8 atoms, 9×9×9 k-mesh, 16×16×16 k-mesh for the density of states): 36 s on 16 vCPUs (Intel Xeon)."]}}